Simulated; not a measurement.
{"formula": "AgMnPuO6", "space_group": "P-31c", "property": "relaxed structure and formation energy", "method": {"name": "r²SCAN", "program": "dft", "known_error": "On compounds of Pa to Cm in our tests, with or without rVV10, it missed over 50 measured formation enthalpies by 0.07 to 0.08 eV per atom and 147 volumes by 2.2% on average."}, "notes": ["A learned potential took the relaxation's first steps, and DFT finished it. No distortion of lower symmetry was looked for, except any that an order of spins or orbitals brings, so the crystal may be unstable against one.", "The values with spin–orbit coupling rest on a further run, with no atom moved and the spins started along c. All the others leave it out. With Pa to Cm we haven't tested the coupling's effect on the formation energy against measurement, and it can differ much between functionals and between programs.", "The hull is built from a list of measured and predicted phases of these elements, in the same method. Most of those were relaxed by a learned potential and then loosely by DFT, which in a few left the potential's cell as it was.", "In our tests the cohesive energies of 22 transition metals missed by 0.4 eV per atom on average, and a compound carries its elements' errors in proportion.", "In our tests the cohesive energies of Th to Cm missed by up to 1 eV per atom.", "The density takes Pu's mass number as 244.", "Our list of phases has no other structure of this formula, so none was compared.", "A partly filled 5f shell has several states in r²SCAN, and a calculation can end in one that is up to 0.1 eV per atom above the lowest, with another gap and another ranking of the magnetic orders.", "The moments on plutonium are the spins alone, without the orbital moment, which opposes the spin and is usually as large or larger. The real moments on plutonium, and their order, may be quite different, or they may vanish.", "Plutonium has no stable isotope, so this crystal is radioactive.", "With spin–orbit coupling a gap in r²SCAN is usually too narrow, so it needn't be nearer the real one than the gap without.", "r²SCAN can choose the wrong magnetic order, or give one to a crystal that really has none."], "structure": {"cell": {"a": 5.194, "c": 9.823}, "sites": [["Ag", "2b", 0, 0, 0], ["Mn", "2c", "1/3", "2/3", 0.25], ["Pu", "2d", "2/3", "1/3", 0.25], ["O", "12i", 0.0167, 0.3726, 0.1442]], "relaxed_in": "r²SCAN", "before_relaxation": {"source": "a calculated one from the Alexandria database", "space_group": "P-31c", "cell": {"a": 5.283, "c": 9.99}, "sites": [["Ag", "2b", 0, 0, 0], ["Mn", "2c", "1/3", "2/3", 0.25], ["Pu", "2d", "2/3", "1/3", 0.25], ["O", "12i", 0.0114, 0.3693, 0.1444]]}}, "values": {"formation_energy_eV_per_atom": -1.809, "energy_above_hull_meV_per_atom": 96, "cohesive_energy_eV_per_atom": 4.74, "band_gap_eV": 0.32, "gap_is_direct": false, "least_direct_gap_eV": 0.34, "density_g_per_cm3": 7.28, "volume_Å3_per_atom": 12.75, "magnetic_order": "ferromagnetic", "kind_of_order_is_decided_in_this_method": true, "net_moment_μB_per_formula_unit": 4.0, "formation_energy_with_spin_orbit_eV_per_atom": -1.876, "band_gap_with_spin_orbit_eV": 0.0, "dimensions_of_bonding": 3, "is_polar": false, "nearest_neighbours_Å": {"Mn–O": 1.9, "Pu–O": 2.01, "Ag–O": 2.36}, "neighbours": {"Ag": "6 O at 2.36 Å [AgO₆ octahedron]", "Mn": "6 O at 1.90 Å [MnO₆ octahedron, angles 83 to 93°]", "Pu": "6 O at 2.01 Å [PuO₆ octahedron, angles 77 to 96°]", "O": "1 Mn at 1.90 Å, 1 Pu at 2.01 Å and 1 Ag at 2.36 Å"}, "shortest_distances_of_other_pairs_Å": {"Mn–Pu": 3.0, "Ag–Mn": 3.88, "Ag–Pu": 3.88}, "lowest_mixture_of_other_formulas": [{"formula": "Ag4Mn3O8", "space_group": "R32", "share_of_atoms": 0.417, "formation_energy_eV_per_atom": -1.293, "structure_is_from": "the Materials Project"}, {"formula": "PuO2", "space_group": "Fm-3m", "share_of_atoms": 0.333, "formation_energy_eV_per_atom": -3.581, "structure_is_from": "the Materials Project"}, {"formula": "O2", "space_group": "C2/m", "share_of_atoms": 0.167, "formation_energy_eV_per_atom": -0.028, "structure_is_from": "the Materials Project"}, {"formula": "MnO2", "space_group": "P4_2/mnm", "share_of_atoms": 0.083, "formation_energy_eV_per_atom": -2.008, "structure_is_from": "the Materials Project"}], "energy_above_that_mixture_meV_per_atom": 96}, "notes_on_the_results": {"notes": ["Through its 6 O, Ag shares corners with 6 Mn and 6 Pu. Through its 6 O, Mn shares edges with 3 Pu, and corners with 6 Ag. Through its 6 O, Pu shares edges with 3 Mn, and corners with 6 Ag.", "The formation energy is relative to fcc Ag, antiferromagnetic δ-Mn (lower in r²SCAN than its usual form), distorted δ-Pu (not its usual form, antiferromagnetic in r²SCAN, unlike the real metal) and O₂ molecules.", "The band gap is indirect, from Γ to a point near k = (0.1, 0.03, 0). At their nearest, the two edges' k-points lie 0.17 Å⁻¹ apart. Both edges of the gap belong to the majority spin. The least direct gap within one spin lies at Γ. r²SCAN puts the filled 5f levels of plutonium too high and the empty ones too low, so the real gap may be much wider than r²SCAN's, as it was by 1.5 to 2 eV in our tests of three dioxides. Here k is in the reciprocal axes of the conventional cell.", "With spin–orbit coupling any gap is at most 0.05 eV."]}, "run_times": {"relaxation_and_ground_state": ["The learned potential PET-OMat, first guess at the structure, which DFT may not use (18 atoms): 7 s on 4 vCPUs (AMD EPYC).", "r²SCAN single point, 16 runs (18 atoms): from 19 s (75 k-points, light settings) to 2.0 min (75 k-points, spin-polarised, light settings) on 4 vCPUs (Intel Xeon), summing to 17 min.", "r²SCAN single point, 34 runs (spin-polarised): from 11 s (18 atoms, 196 k-points) to 3.5 min (36 atoms, 54 k-points, light settings) on 16 vCPUs, summing to 37 min.", "r²SCAN relaxation (18 atoms, 108 k-points, spin-polarised, 5 steps): 53 s on 16 vCPUs (Intel Xeon).", "r²SCAN single point with band energies, 3 runs (18 atoms, spin-polarised): from 10 s (75 k-points, bands at 16 k-points) to 48 s (196 k-points, bands at 75 k-points) on 16 vCPUs, summing to 71 s.", "r²SCAN+SOC single point with band energies (18 atoms, 75 k-points, bands at 16 k-points): 3.0 min on 16 vCPUs (Intel Xeon).", "Together these used 12 vCPU-hours."]}}